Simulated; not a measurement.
{"material": "Ba₀.₅Ca₀.₅TiO₃/YSc₀.₅In₀.₅O₃ on Ba₀.₅Ca₀.₅TiO₃(001)", "family": "junctions of perovskite oxides", "design": {"substrate": "Ba0.5Ca0.5TiO3", "face": "001", "first": "Ba0.5Ca0.5TiO3", "second": "YSc0.5In0.5O3"}, "junction": "Ba₀.₅Ca₀.₅TiO₃/YSc₀.₅In₀.₅O₃ on Ba₀.₅Ca₀.₅TiO₃(001)", "structure": "perovskite", "substrate": "Ba₀.₅Ca₀.₅TiO₃", "face": "(001)", "method": {"program": "dft", "version": "0.2.0 for most permittivities and relaxations of superlattices", "settings": "PAW at 520 eV. Each layer is relaxed in r²SCAN as a strained bulk crystal. Its band edges are those of a dielectric-dependent hybrid, which is PBE0 with its share of exact exchange set once to the inverse of the layer's electronic permittivity in r²SCAN. r²SCAN adds the shifts from a finer k-mesh and from spin–orbit coupling. The potentials at the atoms of an r²SCAN superlattice line up the two layers, whose middles are held while the interfaces relax, and the barriers are the mean of its two interfaces'."}, "check_against_measurements": {"summary": "The barrier for holes was compared with five measured junctions (Schafranek et al., 2011; Treske et al., 2015; Baniecki et al., 2017; Kim et al., 2019; Hoffmann et al., 2026), which are too few for a verdict. Two of the five are photoemission values that their authors think 0.3 and 0.4 eV too small, and two more junctions were left out since laboratories disagree. Its mean error was 0.58 eV in a value, more than the measured values' mean size of 0.34 eV, and 0.43 eV in a change between two junctions, which beats predicting no change (0.73 eV) only through one of the five. Two barriers calculated as 1.1 eV were measured as 0.16 and 0.30 eV, and one calculated as −0.54 eV as 0.15 eV. HSE06, which hadn't been chosen beforehand, did better on the same five, with 0.37 eV in a value and 0.16 eV in a change. The barrier for electrons did worse than predicting no change, with a mean error of 1.2 eV on six junctions, whose values were derived from valence offsets and gaps, or from tunnelling fits that their authors call underestimates (Kim et al., 2017 and 2019; Cho et al., 2021). Alloys and the gaps are unchecked.", "properties": {"barrier for holes": {"bar": "missed, with too few cases, an error in a change of 0.43 eV, against a bar of 0.35 and 0.73 for predicting no change, and an error in a value of 0.58 eV, against a bar of 0.17", "least_change_taken_as_resolved": "0.75 eV"}}, "failed": {"barrier for electrons": "an error in a change of 0.83 eV, against a bar of 0.13 and 0.27 for predicting no change"}}, "warnings": "An alloy is one small ordered cell, the interfaces are undoped, and the atoms don't vibrate. Whether a layer could be grown, or would relax its strain, separate or take another structure, is untested. Each bulk layer keeps a centre of inversion, so a ferroelectric is calculated unpolarised. The superlattice's free planes can polarise. In five junctions with a titanate, barring their moves in the plane changed the r²SCAN line-up by up to 0.05 eV. Relaxed in the DFT code's r²SCAN, eleven alloys' lattice constants lay from 0.1% below to 0.8% above the interpolated ones, so an alloy's strains can be out by that much. Two B cations in equal amounts are in rock-salt order, whose gap may be far from a random alloy's. The layers share an AO plane at one interface and a BO₂ plane at the other, and the barriers are the mean of the two. Those planes leave no charge even where the cations' valences differ, so any electron gas is left out.", "definitions": "The barrier for electrons is the second layer's conduction edge less the first's, and that for holes is the first's valence edge less the second's. Of the four methods, the last is the result, and the only one that the check against measurements speaks of. The substrate only sets the lattice in the plane. Strain is positive under tension, against a lattice that in an alloy is interpolated linearly between calculated ones.", "barriers_from_the_first_layer_into_the_second_eV": {"r²SCAN": {"electrons": 2.804, "holes": -0.093}, "HSE06": {"electrons": 2.635, "holes": -0.055}, "dielectric-dependent hybrid": {"electrons": 2.842, "holes": 0.312}, "that hybrid with spin–orbit coupling": {"electrons": 2.849, "holes": 0.312}}, "calculated_alignment": "straddling (type I)", "layers": [{"material": "Ba₀.₅Ca₀.₅TiO₃", "is_an_ordered_model_of_an_alloy": true, "strains_along_the_cell_vectors_in_the_plane_percent": [0.0, 0.0], "principal_strains_in_the_plane_percent": [0.0, 0.0], "strain_along_the_growth_percent": 0.47, "mean_bonds_A": {"Ti–O": 1.962}, "mean_B_O_B_angles_degrees": {"in the plane": 174.0, "across the plane": 169.6}, "electronic_permittivity_r2scan": 5.84, "share_of_exact_exchange": 0.171, "orbitals_of_the_edges_r2scan": {"valence": {"O 2p": 0.991, "Ti 3d": 0.006}, "conduction": {"O 2p": 0.01, "Ti 3d": 0.99}}, "gap_eV": {"r²SCAN": 2.302, "HSE06": 3.372, "dielectric-dependent hybrid": 3.396, "that hybrid with spin–orbit coupling": 3.39}, "structure_before_relaxing_A": {"symbols": ["O", "O", "O", "O", "O", "O", "O", "O", "O", "O", "O", "O", "Ti", "Ti", "Ti", "Ti", "Ba", "Ca", "Ba", "Ca"], "cell": [[5.525, 0.0, 0.0], [0.0, 5.525, 0.0], [0.0, 0.0, 7.813]], "positions": [[1.243125, 1.519375, -0.195338], [4.005625, 1.243125, 0.195338], [1.519375, 4.281875, -0.195338], [4.281875, 4.005625, 0.195338], [0.276231, 0.0, 1.95325], [2.486269, 2.7625, 1.95325], [1.243125, 1.519375, 4.101838], [4.005625, 1.243125, 3.711162], [1.519375, 4.281875, 4.101838], [4.281875, 4.005625, 3.711162], [-0.276231, 0.0, 5.85975], [3.038731, 2.7625, 5.85975], [0.0, 0.0, 0.0], [2.7625, 2.7625, 0.0], [0.0, 0.0, 3.9065], [2.7625, 2.7625, 3.9065], [2.7625, 0.0, 1.95325], [0.0, 2.7625, 1.95325], [2.7625, 0.0, 5.85975], [0.0, 2.7625, 5.85975]]}, "structure_after_relaxing_A": {"symbols": ["O", "O", "O", "O", "O", "O", "O", "O", "O", "O", "O", "O", "Ti", "Ti", "Ti", "Ti", "Ba", "Ca", "Ba", "Ca"], "cell": [[5.525, 0.0, 0.0], [0.0, 5.525, 0.0], [0.0, 0.0, 7.849369]], "positions": [[1.301945, 1.460567, 7.69142], [4.134883, 1.372382, 0.0003], [1.390117, 4.152618, 7.849069], [4.223055, 4.064433, 0.157949], [0.080583, 0.15938, 1.962342], [2.602591, 2.682211, 1.962342], [1.301945, 1.460567, 4.082634], [4.134883, 1.372382, 3.924385], [1.390117, 4.152618, 3.924985], [4.223055, 4.064433, 3.766736], [5.444417, -0.15938, 5.887027], [2.922409, 2.842789, 5.887027], [0.0, -0.0, 0.0], [2.7625, 2.7625, 0.0], [0.0, -0.0, 3.924685], [2.7625, 2.7625, 3.924685], [2.776122, -0.01368, 1.962342], [0.046719, 2.715646, 1.962342], [2.748878, 0.01368, 5.887027], [-0.046719, 2.809354, 5.887027]]}}, {"material": "YSc₀.₅In₀.₅O₃", "is_an_ordered_model_of_an_alloy": true, "strains_along_the_cell_vectors_in_the_plane_percent": [-1.78, -1.78], "principal_strains_in_the_plane_percent": [-1.78, -1.78], "strain_along_the_growth_percent": 2.61, "mean_bonds_A": {"In–O": 2.157, "Sc–O": 2.092}, "mean_B_O_B_angles_degrees": {"in the plane": 138.8, "across the plane": 136.4}, "electronic_permittivity_r2scan": 4.24, "share_of_exact_exchange": 0.236, "orbitals_of_the_edges_r2scan": {"valence": {"O 2p": 0.949, "In 4d": 0.027, "Y 4d": 0.013}, "conduction": {"O 2s": 0.255, "O 2p": 0.108, "In 5s": 0.176, "Sc 3s": 0.006, "Sc 4s": 0.086, "Sc 3d": 0.021, "Y 4s": 0.012, "Y 5s": 0.275, "Y 4d": 0.061}}, "gap_eV": {"r²SCAN": 5.013, "HSE06": 5.952, "dielectric-dependent hybrid": 6.551, "that hybrid with spin–orbit coupling": 6.551}, "structure_before_relaxing_A": {"symbols": ["O", "O", "O", "O", "O", "O", "O", "O", "O", "O", "O", "O", "In", "Sc", "Sc", "In", "Y", "Y", "Y", "Y"], "cell": [[5.525, 0.0, 0.0], [0.0, 5.525, 0.0], [0.0, 0.0, 8.041079]], "positions": [[1.243125, 1.519375, -0.201026], [4.005625, 1.243125, 0.201026], [1.519375, 4.281875, -0.201026], [4.281875, 4.005625, 0.201026], [0.276252, 0.0, 2.01027], [2.486248, 2.7625, 2.01027], [1.243125, 1.519375, 4.221565], [4.005625, 1.243125, 3.819514], [1.519375, 4.281875, 4.221565], [4.281875, 4.005625, 3.819514], [-0.276252, 0.0, 6.030809], [3.038752, 2.7625, 6.030809], [0.0, 0.0, 0.0], [2.7625, 2.7625, 0.0], [0.0, 0.0, 4.02054], [2.7625, 2.7625, 4.02054], [2.7625, 0.0, 2.01027], [0.0, 2.7625, 2.01027], [2.7625, 0.0, 6.030809], [0.0, 2.7625, 6.030809]]}, "structure_after_relaxing_A": {"symbols": ["O", "O", "O", "O", "O", "O", "O", "O", "O", "O", "O", "O", "In", "Sc", "Sc", "In", "Y", "Y", "Y", "Y"], "cell": [[5.525, 0.0, 0.0], [0.0, 5.525, 0.0], [0.005492, 0.0, 8.162996]], "positions": [[1.105566, 1.698163, 7.585566], [3.82149, 1.103397, 0.622861], [1.709002, 4.421603, 7.540135], [4.424926, 3.826837, 0.57743], [0.748161, 0.330074, 2.088165], [2.017085, 3.092574, 1.993333], [1.061736, 1.659103, 4.704359], [3.86532, 1.064337, 3.504068], [1.665172, 4.460663, 4.658928], [4.468756, 3.865897, 3.458637], [4.782331, -0.330074, 6.074831], [3.513407, 2.432426, 6.169663], [-0.0, -0.0, -0.0], [2.7625, 2.7625, -0.0], [0.002746, -0.0, 4.081498], [2.765246, 2.7625, 4.081498], [2.883007, -0.315405, 2.057844], [-0.117761, 2.447095, 2.023654], [2.647485, 0.315405, 6.105152], [0.123254, 3.077905, 6.139342]]}}], "superlattice": {"thicknesses_A": {"Ba₀.₅Ca₀.₅TiO₃": 21.6, "YSc₀.₅In₀.₅O₃": 26.5}, "atoms_held": [1, 3, 6, 8, 11, 14, 17, 20, 23, 26, 29, 31, 34, 36, 39, 42, 45, 48, 51, 53, 56, 59, 63, 66, 70, 73, 76, 79, 82, 85, 89, 92, 95, 98, 102, 105, 108, 111, 115, 118], "structure_before_relaxing_A": {"symbols": ["O", "O", "O", "O", "O", "O", "O", "O", "O", "O", "O", "O", "O", "O", "O", "O", "O", "O", "O", "O", "O", "O", "O", "O", "O", "O", "O", "O", "O", "O", "O", "O", "O", "Ti", "Ti", "Ti", "Ti", "Ti", "Ti", "Ti", "Ti", "Ti", "Ti", "Ti", "Ba", "Ba", "Ba", "Ca", "Ca", "Ca", "Ba", "Ba", "Ca", "Ca", "Ca", "O", "O", "O", "O", "O", "O", "O", "O", "O", "O", "O", "O", "O", "O", "O", "O", "O", "O", "O", "O", "O", "O", "O", "O", "O", "O", "O", "O", "O", "O", "O", "O", "O", "O", "O", "O", "O", "O", "O", "In", "In", "In", "Sc", "Sc", "Sc", "Sc", "Sc", "Sc", "Sc", "In", "In", "In", "Y", "Y", "Y", "Y", "Y", "Y", "Y", "Y", "Y", "Y", "Y", "Y", "Y"], "cell": [[5.525, 0.0, 0.0], [0.0, 5.525, 0.0], [0.017849, 0.0, 48.115502]], "positions": [[1.319794, 1.460567, 47.957553], [1.301945, 1.460567, 7.69142], [1.301945, 1.460567, 15.540789], [4.134883, 1.372382, 7.849669], [4.134883, 1.372382, 15.699038], [1.407966, 4.152618, 48.115202], [1.390117, 4.152618, 7.849069], [1.390117, 4.152618, 15.698438], [4.223055, 4.064433, 8.007318], [4.223055, 4.064433, 15.856687], [0.080583, 0.15938, 1.962342], [0.080583, 0.15938, 9.811711], [0.080583, 0.15938, 17.66108], [2.602591, 2.682211, 1.962342], [2.602591, 2.682211, 9.811711], [2.602591, 2.682211, 17.66108], [1.301945, 1.460567, 4.082634], [1.301945, 1.460567, 11.932003], [1.301945, 1.460567, 19.781372], [4.134883, 1.372382, 3.924385], [4.134883, 1.372382, 11.773754], [4.134883, 1.372382, 19.623123], [1.390117, 4.152618, 3.924985], [1.390117, 4.152618, 11.774354], [1.390117, 4.152618, 19.623723], [4.223055, 4.064433, 3.766736], [4.223055, 4.064433, 11.616105], [4.223055, 4.064433, 19.465474], [5.444417, 5.36562, 5.887027], [5.444417, 5.36562, 13.736396], [2.922409, 2.842789, 5.887027], [2.922409, 2.842789, 13.736396], [2.922409, 2.842789, 21.585765], [0.0, 0.0, -0.0], [5.525, 0.0, 7.849369], [5.525, 0.0, 15.698738], [2.7625, 2.7625, 7.849369], [2.7625, 2.7625, 15.698738], [5.525, 0.0, 3.924685], [5.525, 0.0, 11.774054], [5.525, 0.0, 19.623423], [2.7625, 2.7625, 3.924685], [2.7625, 2.7625, 11.774054], [2.7625, 2.7625, 19.623423], [2.776122, 5.51132, 1.962342], [2.776122, 5.51132, 9.811711], [2.776122, 5.51132, 17.66108], [0.046719, 2.715646, 1.962342], [0.046719, 2.715646, 9.811711], [0.046719, 2.715646, 17.66108], [2.748878, 0.01368, 5.887027], [2.748878, 0.01368, 13.736396], [5.478281, 2.809354, 5.887027], [5.478281, 2.809354, 13.736396], [5.478281, 2.809354, 21.585765], [1.101447, 1.698163, 23.049084], [1.106939, 1.698163, 31.21208], [1.112431, 1.698163, 39.375076], [3.822863, 1.103397, 24.249375], [3.828355, 1.103397, 32.412371], [3.833847, 1.103397, 40.575367], [3.82149, 1.103397, 0.622861], [1.704883, 4.421603, 23.003653], [1.710375, 4.421603, 31.166649], [1.715867, 4.421603, 39.329645], [4.426299, 3.826837, 24.203944], [4.431791, 3.826837, 32.36694], [4.437283, 3.826837, 40.529936], [4.424926, 3.826837, 0.57743], [0.749534, 0.330074, 25.714679], [0.755026, 0.330074, 33.877675], [0.760518, 0.330074, 42.040671], [2.018458, 3.092574, 25.619847], [2.02395, 3.092574, 33.782843], [2.029442, 3.092574, 41.945839], [1.063109, 1.659103, 28.330873], [1.068601, 1.659103, 36.493869], [1.074093, 1.659103, 44.656865], [3.866693, 1.064337, 27.130582], [3.872185, 1.064337, 35.293578], [3.877677, 1.064337, 43.456574], [1.666545, 4.460663, 28.285442], [1.672037, 4.460663, 36.448438], [1.677529, 4.460663, 44.611434], [4.470129, 3.865897, 27.085151], [4.475621, 3.865897, 35.248147], [4.481113, 3.865897, 43.411143], [4.778212, 5.194926, 21.538349], [4.783704, 5.194926, 29.701345], [4.789196, 5.194926, 37.864341], [4.794688, 5.194926, 46.027337], [3.51478, 2.432426, 29.796177], [3.520272, 2.432426, 37.959173], [3.525764, 2.432426, 46.122169], [5.526373, 0.0, 23.626514], [5.531865, 0.0, 31.78951], [5.537357, 0.0, 39.952506], [2.763873, 2.7625, 23.626514], [2.769365, 2.7625, 31.78951], [2.774857, 2.7625, 39.952506], [2.7625, 2.7625, 0.0], [5.529119, 0.0, 27.708012], [5.534611, 0.0, 35.871008], [5.540103, 0.0, 44.034004], [2.766619, 2.7625, 27.708012], [2.772111, 2.7625, 35.871008], [2.777603, 2.7625, 44.034004], [2.88438, 5.209595, 25.684358], [2.889872, 5.209595, 33.847354], [2.895364, 5.209595, 42.01035], [5.408612, 2.447095, 25.650168], [5.414104, 2.447095, 33.813164], [5.419596, 2.447095, 41.97616], [2.643366, 0.315405, 21.56867], [2.648858, 0.315405, 29.731666], [2.65435, 0.315405, 37.894662], [2.659842, 0.315405, 46.057658], [0.124627, 3.077905, 29.765856], [0.130119, 3.077905, 37.928852], [0.135611, 3.077905, 46.091848]]}, "structure_after_relaxing_A": {"symbols": ["O", "O", "O", "O", "O", "O", "O", "O", "O", "O", "O", "O", "O", "O", "O", "O", "O", "O", "O", "O", "O", "O", "O", "O", "O", "O", "O", "O", "O", "O", "O", "O", "O", "Ti", "Ti", "Ti", "Ti", "Ti", "Ti", "Ti", "Ti", "Ti", "Ti", "Ti", "Ba", "Ba", "Ba", "Ca", "Ca", "Ca", "Ba", "Ba", "Ca", "Ca", "Ca", "O", "O", "O", "O", "O", "O", "O", "O", "O", "O", "O", "O", "O", "O", "O", "O", "O", "O", "O", "O", "O", "O", "O", "O", "O", "O", "O", "O", "O", "O", "O", "O", "O", "O", "O", "O", "O", "O", "O", "In", "In", "In", "Sc", "Sc", "Sc", "Sc", "Sc", "Sc", "Sc", "In", "In", "In", "Y", "Y", "Y", "Y", "Y", "Y", "Y", "Y", "Y", "Y", "Y", "Y", "Y"], "cell": [[5.525, 0.0, 0.0], [0.0, 5.525, 0.0], [0.017849, 0.0, 48.115502]], "positions": [[1.189794, 1.50048, 47.616087], [1.301945, 1.460567, 7.69142], [1.297264, 1.456721, 15.532428], [4.134883, 1.372382, 7.849669], [4.135383, 1.400043, 15.7537], [1.661412, 4.391219, 47.572912], [1.390117, 4.152618, 7.849069], [1.35068, 4.130768, 15.669281], [4.223055, 4.064433, 8.007318], [4.191321, 4.081629, 15.864476], [0.140659, 0.19598, 1.929403], [0.080583, 0.15938, 9.811711], [0.147747, 0.135239, 17.663271], [2.463339, 2.699984, 1.98971], [2.602591, 2.682211, 9.811711], [2.492737, 2.714161, 17.692407], [1.250465, 1.476848, 4.127151], [1.301945, 1.460567, 11.932003], [1.277226, 1.449784, 19.975408], [4.088056, 1.380283, 3.862074], [4.134883, 1.372382, 11.773754], [4.022223, 1.160567, 19.515803], [1.334207, 4.159891, 3.955102], [1.390117, 4.152618, 11.774354], [1.729333, 4.314555, 20.013243], [4.178678, 4.083034, 3.747273], [4.223055, 4.064433, 11.616105], [4.491072, 3.834062, 19.29227], [5.417904, 5.382743, 5.89124], [5.444417, 5.36562, 13.736396], [2.921833, 2.837275, 5.895622], [2.922409, 2.842789, 13.736396], [3.344299, 2.59407, 21.51903], [-0.068421, 0.004754, -0.099453], [5.525, 0.0, 7.849369], [5.533917, -0.03989, 15.719536], [2.7625, 2.7625, 7.849369], [2.755841, 2.735737, 15.719131], [5.539783, -0.041778, 3.905507], [5.525, 0.0, 11.774054], [5.500296, 0.092214, 19.699574], [2.764133, 2.718322, 3.902594], [2.7625, 2.7625, 11.774054], [2.946262, 2.878538, 19.691846], [2.75889, 5.45985, 1.946837], [2.776122, 5.51132, 9.811711], [2.764201, 5.493789, 17.66155], [0.054784, 2.667905, 2.188153], [0.046719, 2.715646, 9.811711], [0.056039, 2.675444, 17.474278], [2.745927, 0.005162, 5.881725], [2.748878, 0.01368, 13.736396], [5.493306, 2.79018, 5.963565], [5.478281, 2.809354, 13.736396], [5.681349, 3.0076, 21.486918], [1.211973, 1.664655, 22.970558], [1.106939, 1.698163, 31.21208], [1.123807, 1.695992, 39.374052], [3.909315, 1.125878, 24.119479], [3.828355, 1.103397, 32.412371], [3.856683, 1.120277, 40.599176], [3.931676, 1.000534, -0.004967], [1.879512, 4.517097, 23.069763], [1.710375, 4.421603, 31.166649], [1.716046, 4.41904, 39.326371], [4.474538, 3.852435, 24.178395], [4.431791, 3.826837, 32.36694], [4.43991, 3.838637, 40.536905], [4.656882, 3.784931, 0.27723], [0.806229, 0.348787, 25.704353], [0.755026, 0.330074, 33.877675], [0.791938, 0.344404, 42.061254], [2.045207, 3.101948, 25.587855], [2.02395, 3.092574, 33.782843], [2.027806, 3.103608, 41.949269], [1.093304, 1.654467, 28.327555], [1.068601, 1.659103, 36.493869], [1.096648, 1.649076, 44.724092], [3.911088, 1.098456, 27.040185], [3.872185, 1.064337, 35.293578], [3.91155, 1.07048, 43.486781], [1.66002, 4.44336, 28.299713], [1.672037, 4.460663, 36.448438], [1.709352, 4.464723, 44.648435], [4.478447, 3.890019, 27.043861], [4.475621, 3.865897, 35.248147], [4.483623, 3.891284, 43.404484], [4.976722, 5.292177, 21.497987], [4.785195, 5.200856, 29.683334], [4.789196, 5.194926, 37.864341], [4.934803, 5.212544, 46.095333], [3.52499, 2.431536, 29.781922], [3.520272, 2.432426, 37.959173], [3.493904, 2.524158, 46.051384], [5.643573, -0.015379, 23.62625], [5.531865, 0.0, 31.78951], [5.550349, 0.004025, 39.961608], [2.769352, 2.785313, 23.614833], [2.769365, 2.7625, 31.78951], [2.778052, 2.768452, 39.955879], [2.876242, 2.802486, -0.076573], [5.551742, 0.008747, 27.683006], [5.534611, 0.0, 35.871008], [5.595482, -0.010126, 44.044146], [2.786239, 2.771841, 27.68229], [2.772111, 2.7625, 35.871008], [2.767537, 2.763802, 44.017129], [2.947515, 5.225303, 25.580468], [2.889872, 5.209595, 33.847354], [2.932405, 5.216299, 42.034565], [5.424095, 2.458546, 25.617619], [5.414104, 2.447095, 33.813164], [5.413716, 2.452433, 41.989176], [2.728883, 0.348402, 21.57093], [2.64647, 0.314892, 29.728999], [2.65435, 0.315405, 37.894662], [2.707503, 0.323298, 46.106168], [0.139076, 3.082668, 29.752645], [0.130119, 3.077905, 37.928852], [0.149395, 3.03459, 46.2066]]}}, "run_times": ["r²SCAN relaxation of a strained layer in the DFT code, 4 runs (20 atoms): 36 to 84 s each on 16 vCPUs (AMD EPYC, Intel Xeon).", "r²SCAN bands and permittivity of a strained layer in the DFT code, 2 runs (20 atoms): 80 to 98 s each on 16 vCPUs (AMD EPYC, Intel Xeon).", "r²SCAN, HSE06, dielectric-dependent hybrid and spin–orbit levels of a strained layer in the DFT code, 2 runs (20 atoms): 138 to 289 s each on 16 vCPUs (AMD EPYC, Intel Xeon).", "r²SCAN relaxation of the superlattice (120 atoms): 318 s on 16 vCPUs (Intel Xeon)."]}